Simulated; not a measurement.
{"formula": "TeSe", "space_group": "Fddd", "property": "electric field gradients and quadrupole couplings", "method": {"name": "r²SCAN+rVV10", "program": "dft", "known_error": "In our tests on 74 crystals, 83 quadrupole couplings of various elements lay typically 10% from the measured ones, and within 25% four times in five, though small ones can be far off."}, "notes": ["The gradients are for atoms at rest. Vzz is the tensor's principal value of largest size.", "Spin–orbit coupling is left out, which can move the gradients at and beside Te. In our tests it moved some heavy elements' by next to nothing, and Bi's in Bi₂Se₃ by over half.", "The remaining notes are on the crystal's structure and ground state.", "Without spin–orbit coupling, a narrow gap in r²SCAN+rVV10 of a compound of Sb, Te, Hg or Tl can be too wide as well as too narrow."], "caution": "The crystal's structure or ground state is in some doubt; see the notes after the results.", "values": {"sites": {"Te": {"Vzz_1e21_V_per_m2": -97.0, "asymmetry": 0.33}, "Se": {"Vzz_1e21_V_per_m2": -51.9, "asymmetry": 0.45, "Vzz_axis": "at 88° to its shortest bond (to Te)"}}}, "structure": {"origin_choice": 2, "cell": {"a": 4.807, "b": 13.389, "c": 20.463}, "sites": [["Te", "16f", 0.125, 0.2556, 0.125], ["Se", "16g", 0.125, 0.125, 0.2989]], "relaxed_in": "r²SCAN+rVV10", "starting_structure": "a calculated one from the Alexandria database"}, "ground_state": {"method": "r²SCAN+rVV10", "program": "dft", "energy_above_hull_meV_per_atom": 185, "magnetic_order": "none"}, "notes_on_the_results": {"notes": ["By Löwdin's projections, Se's p orbital along the axis of Vzz holds 1.85 electrons, and the two across it 1.21 each on average. These counts move charge from anions to cations, so they compare only between sites with like neighbours, and to about 0.03 electron. In our tests such counts followed large changes of a gradient, but not always those of about 10%.", "The remaining notes are on the crystal's structure and ground state.", "The crystal's relaxation moved far from the starting structure.", "Another structure of this formula, one from the Materials Project in space group P1, lies 184 meV per atom below the crystal."]}, "run_times": {"this_property": ["r²SCAN+rVV10 single point with electric field gradients (8 atoms, 160 k-points): 23 s on 4 vCPUs (AMD EPYC).", "r²SCAN+rVV10 single point (8 atoms, 160 k-points): 35 s on 4 vCPUs (AMD EPYC).", "Together these used 3.9 vCPU-minutes."]}}